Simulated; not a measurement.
{"material": "amorphous Ga₀.₉Sn₀.₁O₁.₅₅ on 4H-SiC", "family": "amorphous insulators on GaN and silicon carbide", "design": {"channel": "4H-SiC", "host": "Ga", "guest": "Sn", "share": 0.1, "nitrogen": 0}, "what": "one periodic stack of amorphous Ga₀.₉Sn₀.₁O₁.₅₅ and 4H-SiC(0001), with two interfaces", "formula": "Ga40Sn4C120H24O80Si120", "method": "Quenched from the melt with the learned potential PET-MAD, and partly relaxed in r²SCAN with the channel's inner planes held. The barriers use this stack's line-up, HSE06 edges for the channel, and dielectric-dependent PBE0 edges for the vibrating glass. The channel is two mirrored halves, whose backs are capped with hydrogen and face each other across a gap.", "check_against_measurements": {"summary": "Barriers for holes were compared with 18 photoemission values from three groups, mostly of simple oxides on GaN. A change of insulator within one group's values was 0.63 eV off, against 1.03 eV for predicting no change, but among the metal oxides alone it was hardly better than predicting no change. Barriers for electrons failed the same check (1.6 eV off, no better than no change), and oxynitrides, the interface's own dipole and the other properties are unchecked.", "properties": {"barrier for holes": {"bar": "missed, with an error in a change of 0.63 eV, where 0.5 was allowed and predicting no change gives 1.03", "least_change_taken_as_resolved": "0.65 eV"}}, "failed": {"barrier for electrons": "an error in a change of 1.63 eV, against a bar of 0.50 and 1.60 for predicting no change"}}, "known_limit": "Against 12 measured cases on GaN and SiC, ten of this method's conduction edges were within about 0.8 eV, as often high as low. MgO's was about 3 eV too low, and that of an oxide of Al and Ti 1.5 eV too high. So a change in the barrier for electrons between insulators was no better than predicting none.", "caveats": ["By our own rule, a cell is partly crystallised if its cations' strongest Bragg peak is over half a perfect crystal's. Glassy ones have 0.15 to 0.4 of it, and some lie between.", "The hybrid's gaps of these glasses can miss those of real films by about 2 eV either way. Silica's is 9.9 eV against a measured 8.9 (Afanas'ev and Stesmans, 2000), and MgO's barriers on GaN are 2.3 eV for holes and 0.1 for electrons, against a measured 1.2 and 2.8 (Supardan and colleagues, 2019)."], "quench_ps": 13.8, "partly_crystallised": false, "strongest_bragg_peak_of_the_cations": 0.277, "barriers_ev": {"electrons": -1.495, "holes": 2.696}, "r2scan_gap_at_one_k_point_ev": 1.323, "largest_force_left_ev_angstrom": 0.108, "structure_from_learned_potential": {"lattice_angstrom": [[9.228, 5.328, 0.0], [-9.228, 5.328, 0.0], [0.0, 0.0, 44.819]], "sites_fractional": [["Si", 0.0006, 0.5056, 0.6117], ["Si", 0.1654, 0.8371, 0.6129], ["Si", 0.0002, 0.0038, 0.6112], ["Si", 0.1666, 0.3377, 0.6116], ["Si", 0.3334, 0.6682, 0.6122], ["Si", 0.3298, 0.1659, 0.6142], ["Si", 0.4989, 0.5018, 0.613], ["Si", 0.6646, 0.8341, 0.6115], ["Si", 0.5015, 0.0042, 0.6113], ["Si", 0.664, 0.3351, 0.6109], ["Si", 0.8316, 0.6705, 0.6121], ["Si", 0.8332, 0.1696, 0.6104], ["C", 0.1681, 0.6713, 0.5981], ["C", 0.3324, 0.002, 0.5984], ["C", 0.1664, 0.1698, 0.598], ["C", 0.3333, 0.5023, 0.5976], ["C", 0.4995, 0.8347, 0.5978], ["C", 0.4953, 0.3335, 0.5984], ["C", 0.6655, 0.6685, 0.5978], ["C", 0.8318, 0.0006, 0.5975], ["C", 0.6677, 0.1698, 0.5967], ["C", 0.8332, 0.5043, 0.598], ["C", 0.9992, 0.8361, 0.5977], ["C", 0.9996, 0.3374, 0.5975], ["Si", 0.1672, 0.6678, 0.5558], ["Si", 0.3329, 0.0004, 0.556], ["Si", 0.1671, 0.1673, 0.5557], ["Si", 0.3334, 0.5002, 0.5557], ["Si", 0.4997, 0.8331, 0.5556], ["Si", 0.4982, 0.3329, 0.556], ["Si", 0.6664, 0.6669, 0.5556], ["Si", 0.8329, 0.9996, 0.5553], ["Si", 0.6668, 0.1672, 0.5551], ["Si", 0.8335, 0.501, 0.5556], ["Si", 0.9999, 0.8337, 0.5556], ["Si", 0.9999, 0.3342, 0.5554], ["C", 0.1667, 0.5, 0.5413], ["C", 0.3333, 0.8333, 0.5413], ["C", 0.1667, 1.0, 0.5413], ["C", 0.3333, 0.3333, 0.5413], ["C", 0.5, 0.6667, 0.5413], ["C", 0.5, 0.1667, 0.5413], ["C", 0.6667, 0.5, 0.5413], ["C", 0.8333, 0.8333, 0.5413], ["C", 0.6667, 1.0, 0.5413], ["C", 0.8333, 0.3333, 0.5413], ["C", 0.0, 0.6667, 0.5413], ["C", 0.0, 0.1667, 0.5413], ["Si", 0.1667, 0.5, 0.4991], ["Si", 0.3333, 0.8333, 0.4991], ["Si", 0.1667, 1.0, 0.4991], ["Si", 0.3333, 0.3333, 0.4991], ["Si", 0.5, 0.6667, 0.4991], ["Si", 0.5, 0.1667, 0.4991], ["Si", 0.6667, 0.5, 0.4991], ["Si", 0.8333, 0.8333, 0.4991], ["Si", 0.6667, 1.0, 0.4991], ["Si", 0.8333, 0.3333, 0.4991], ["Si", 0.0, 0.6667, 0.4991], ["Si", 0.0, 0.1667, 0.4991], ["C", 0.1667, 0.6667, 0.485], ["C", 0.3333, 0.0, 0.485], ["C", 0.1667, 0.1667, 0.485], ["C", 0.3333, 0.5, 0.485], ["C", 0.5, 0.8333, 0.485], ["C", 0.5, 0.3333, 0.485], ["C", 0.6667, 0.6667, 0.485], ["C", 0.8333, 0.0, 0.485], ["C", 0.6667, 0.1667, 0.485], ["C", 0.8333, 0.5, 0.485], ["C", 0.0, 0.8333, 0.485], ["C", 0.0, 0.3333, 0.485], ["Si", 0.1667, 0.6667, 0.4429], ["Si", 0.3333, 0.0, 0.4429], ["Si", 0.1667, 0.1667, 0.4429], ["Si", 0.3333, 0.5, 0.4429], ["Si", 0.5, 0.8333, 0.4429], ["Si", 0.5, 0.3333, 0.4429], ["Si", 0.6667, 0.6667, 0.4429], ["Si", 0.8333, 0.0, 0.4429], ["Si", 0.6667, 0.1667, 0.4429], ["Si", 0.8333, 0.5, 0.4429], ["Si", 0.0, 0.8333, 0.4429], ["Si", 0.0, 0.3333, 0.4429], ["C", 1.0, 0.5, 0.429], ["C", 0.1667, 0.8333, 0.429], ["C", 0.0, 0.0, 0.429], ["C", 0.1667, 0.3333, 0.429], ["C", 0.3333, 0.6667, 0.429], ["C", 0.3333, 0.1667, 0.429], ["C", 0.5, 0.5, 0.429], ["C", 0.6667, 0.8333, 0.429], ["C", 0.5, 1.0, 0.429], ["C", 0.6667, 0.3333, 0.429], ["C", 0.8333, 0.6667, 0.429], ["C", 0.8333, 0.1667, 0.429], ["Si", 1.0, 0.5, 0.3867], ["Si", 0.1667, 0.8333, 0.3867], ["Si", 0.0, 0.0, 0.3867], ["Si", 0.1667, 0.3333, 0.3867], ["Si", 0.3333, 0.6667, 0.3867], ["Si", 0.3333, 0.1667, 0.3867], ["Si", 0.5, 0.5, 0.3867], ["Si", 0.6667, 0.8333, 0.3867], ["Si", 0.5, 1.0, 0.3867], ["Si", 0.6667, 0.3333, 0.3867], ["Si", 0.8333, 0.6667, 0.3867], ["Si", 0.8333, 0.1667, 0.3867], ["C", 0.1667, 0.6667, 0.3727], ["C", 0.3333, 0.0, 0.3727], ["C", 0.1667, 0.1667, 0.3727], ["C", 0.3333, 0.5, 0.3727], ["C", 0.5, 0.8333, 0.3727], ["C", 0.5, 0.3333, 0.3727], ["C", 0.6667, 0.6667, 0.3727], ["C", 0.8333, 0.0, 0.3727], ["C", 0.6667, 0.1667, 0.3727], ["C", 0.8333, 0.5, 0.3727], ["C", 0.0, 0.8333, 0.3727], ["C", 0.0, 0.3333, 0.3727], ["H", 0.1667, 0.6667, 0.3488], ["H", 0.3333, 0.0, 0.3488], ["H", 0.1667, 0.1667, 0.3488], ["H", 0.3333, 0.5, 0.3488], ["H", 0.5, 0.8333, 0.3488], ["H", 0.5, 0.3333, 0.3488], ["H", 0.6667, 0.6667, 0.3488], ["H", 0.8333, 0.0, 0.3488], ["H", 0.6667, 0.1667, 0.3488], ["H", 0.8333, 0.5, 0.3488], ["H", 0.0, 0.8333, 0.3488], ["H", 0.0, 0.3333, 0.3488], ["Si", 0.9987, 0.5018, 0.9997], ["Si", 0.1668, 0.8337, 0.9999], ["Si", 0.0005, 0.0011, 0.0004], ["Si", 0.1674, 0.3332, 0.0], ["Si", 0.3319, 0.663, 0.9991], ["Si", 0.3351, 0.1653, 0.999], ["Si", 0.4983, 0.4981, 0.9995], ["Si", 0.6684, 0.8346, 0.9996], ["Si", 0.5015, 0.9985, 0.0006], ["Si", 0.6662, 0.3327, 0.9998], ["Si", 0.8343, 0.6687, 0.0002], ["Si", 0.8356, 0.1669, 0.0004], ["C", 0.1666, 0.6669, 0.0136], ["C", 0.3345, 0.9996, 0.0138], ["C", 0.1686, 0.1667, 0.0134], ["C", 0.3322, 0.4981, 0.0144], ["C", 0.5, 0.8313, 0.0135], ["C", 0.4997, 0.3315, 0.0136], ["C", 0.6662, 0.6669, 0.0134], ["C", 0.8344, 0.0007, 0.0144], ["C", 0.6686, 0.1667, 0.0141], ["C", 0.8317, 0.5, 0.014], ["C", 0.0012, 0.8353, 0.0144], ["C", 0.0009, 0.3345, 0.0136], ["Si", 0.1666, 0.6667, 0.0558], ["Si", 0.3334, 1.0, 0.056], ["Si", 0.1674, 0.1668, 0.0559], ["Si", 0.333, 0.4996, 0.0561], ["Si", 0.4999, 0.8327, 0.0558], ["Si", 0.4998, 0.3329, 0.0558], ["Si", 0.6665, 0.6667, 0.0558], ["Si", 0.8334, 1.0, 0.0563], ["Si", 0.6671, 0.1668, 0.0561], ["Si", 0.8328, 0.5, 0.056], ["Si", 0.0002, 0.8338, 0.0562], ["Si", 0.0003, 0.3338, 0.056], ["C", 0.1667, 0.5, 0.0701], ["C", 0.3333, 0.8333, 0.0701], ["C", 0.1667, 1.0, 0.0701], ["C", 0.3333, 0.3333, 0.0701], ["C", 0.5, 0.6667, 0.0701], ["C", 0.5, 0.1667, 0.0701], ["C", 0.6667, 0.5, 0.0701], ["C", 0.8333, 0.8333, 0.0701], ["C", 0.6667, 1.0, 0.0701], ["C", 0.8333, 0.3333, 0.0701], ["C", 0.0, 0.6667, 0.0701], ["C", 0.0, 0.1667, 0.0701], ["Si", 0.1667, 0.5, 0.1124], ["Si", 0.3333, 0.8333, 0.1124], ["Si", 0.1667, 1.0, 0.1124], ["Si", 0.3333, 0.3333, 0.1124], ["Si", 0.5, 0.6667, 0.1124], ["Si", 0.5, 0.1667, 0.1124], ["Si", 0.6667, 0.5, 0.1124], ["Si", 0.8333, 0.8333, 0.1124], ["Si", 0.6667, 1.0, 0.1124], ["Si", 0.8333, 0.3333, 0.1124], ["Si", 0.0, 0.6667, 0.1124], ["Si", 0.0, 0.1667, 0.1124], ["C", 0.1667, 0.6667, 0.1264], ["C", 0.3333, 0.0, 0.1264], ["C", 0.1667, 0.1667, 0.1264], ["C", 0.3333, 0.5, 0.1264], ["C", 0.5, 0.8333, 0.1264], ["C", 0.5, 0.3333, 0.1264], ["C", 0.6667, 0.6667, 0.1264], ["C", 0.8333, 0.0, 0.1264], ["C", 0.6667, 0.1667, 0.1264], ["C", 0.8333, 0.5, 0.1264], ["C", 0.0, 0.8333, 0.1264], ["C", 0.0, 0.3333, 0.1264], ["Si", 0.1667, 0.6667, 0.1685], ["Si", 0.3333, 0.0, 0.1685], ["Si", 0.1667, 0.1667, 0.1685], ["Si", 0.3333, 0.5, 0.1685], ["Si", 0.5, 0.8333, 0.1685], ["Si", 0.5, 0.3333, 0.1685], ["Si", 0.6667, 0.6667, 0.1685], ["Si", 0.8333, 0.0, 0.1685], ["Si", 0.6667, 0.1667, 0.1685], ["Si", 0.8333, 0.5, 0.1685], ["Si", 0.0, 0.8333, 0.1685], ["Si", 0.0, 0.3333, 0.1685], ["C", 1.0, 0.5, 0.1825], ["C", 0.1667, 0.8333, 0.1825], ["C", 0.0, 0.0, 0.1825], ["C", 0.1667, 0.3333, 0.1825], ["C", 0.3333, 0.6667, 0.1825], ["C", 0.3333, 0.1667, 0.1825], ["C", 0.5, 0.5, 0.1825], ["C", 0.6667, 0.8333, 0.1825], ["C", 0.5, 1.0, 0.1825], ["C", 0.6667, 0.3333, 0.1825], ["C", 0.8333, 0.6667, 0.1825], ["C", 0.8333, 0.1667, 0.1825], ["Si", 1.0, 0.5, 0.2247], ["Si", 0.1667, 0.8333, 0.2247], ["Si", 0.0, 0.0, 0.2247], ["Si", 0.1667, 0.3333, 0.2247], ["Si", 0.3333, 0.6667, 0.2247], ["Si", 0.3333, 0.1667, 0.2247], ["Si", 0.5, 0.5, 0.2247], ["Si", 0.6667, 0.8333, 0.2247], ["Si", 0.5, 1.0, 0.2247], ["Si", 0.6667, 0.3333, 0.2247], ["Si", 0.8333, 0.6667, 0.2247], ["Si", 0.8333, 0.1667, 0.2247], ["C", 0.1667, 0.6667, 0.2388], ["C", 0.3333, 0.0, 0.2388], ["C", 0.1667, 0.1667, 0.2388], ["C", 0.3333, 0.5, 0.2388], ["C", 0.5, 0.8333, 0.2388], ["C", 0.5, 0.3333, 0.2388], ["C", 0.6667, 0.6667, 0.2388], ["C", 0.8333, 0.0, 0.2388], ["C", 0.6667, 0.1667, 0.2388], ["C", 0.8333, 0.5, 0.2388], ["C", 0.0, 0.8333, 0.2388], ["C", 0.0, 0.3333, 0.2388], ["H", 0.1667, 0.6667, 0.2627], ["H", 0.3333, 0.0, 0.2627], ["H", 0.1667, 0.1667, 0.2627], ["H", 0.3333, 0.5, 0.2627], ["H", 0.5, 0.8333, 0.2627], ["H", 0.5, 0.3333, 0.2627], ["H", 0.6667, 0.6667, 0.2627], ["H", 0.8333, 0.0, 0.2627], ["H", 0.6667, 0.1667, 0.2627], ["H", 0.8333, 0.5, 0.2627], ["H", 0.0, 0.8333, 0.2627], ["H", 0.0, 0.3333, 0.2627], ["O", 0.7994, 0.619, 0.8609], ["O", 0.0121, 0.5233, 0.6482], ["Ga", 0.3375, 0.8433, 0.9056], ["O", 0.8062, 0.3964, 0.7544], ["O", 0.6419, 0.716, 0.7028], ["Ga", 0.4225, 0.8435, 0.7803], ["Ga", 0.2574, 0.721, 0.8405], ["O", 0.8645, 0.5142, 0.9166], ["O", 0.3203, 0.7501, 0.7462], ["O", 0.2444, 0.3954, 0.8081], ["Ga", 0.007, 0.1839, 0.9363], ["O", 0.1054, 0.137, 0.7024], ["O", 0.8201, 0.9944, 0.9156], ["O", 0.4845, 0.4889, 0.9638], ["Ga", 0.4849, 0.6384, 0.6736], ["Ga", 0.5312, 0.6874, 0.8989], ["Ga", 0.8863, 0.3422, 0.7217], ["Ga", 0.3045, 0.572, 0.7368], ["O", 0.843, 0.1683, 0.9631], ["O", 0.3135, 0.1521, 0.6506], ["O", 0.0535, 0.7382, 0.7613], ["O", 0.686, 0.853, 0.963], ["O", 0.8141, 0.5801, 0.8057], ["O", 0.6878, 0.6786, 0.915], ["O", 0.019, 0.348, 0.6946], ["O", 0.4719, 0.3045, 0.7789], ["Ga", 0.0983, 0.1203, 0.8726], ["O", 0.3249, 0.5424, 0.6983], ["Ga", 0.8253, 0.3397, 0.937], ["O", 0.8396, 0.5003, 0.6994], ["O", 0.8551, 0.1115, 0.8025], ["O", 0.5104, 0.1873, 0.8351], ["Ga", 0.0112, 0.1931, 0.6714], ["O", 0.8319, 0.003, 0.6921], ["Ga", 0.1537, 0.4916, 0.7912], ["O", 0.0012, 0.0125, 0.6483], ["Sn", 0.664, 0.025, 0.6751], ["O", 0.6606, 0.321, 0.963], ["O", 0.6605, 0.8315, 0.6495], ["Sn", 0.6625, 0.7382, 0.7505], ["O", 0.4517, 0.5721, 0.7619], ["Ga", 0.8699, 0.585, 0.7669], ["O", 0.5187, 0.2803, 0.7126], ["Ga", 0.4819, 0.3199, 0.8572], ["Ga", 0.835, 0.8294, 0.9383], ["Ga", 0.0102, 0.6779, 0.9386], ["O", 0.3384, 0.0131, 0.9156], ["O", 0.2152, 0.5551, 0.8615], ["O", 0.9862, 0.3346, 0.9174], ["O", 0.6009, 0.8836, 0.7621], ["O", 0.9041, 0.4214, 0.8634], ["Ga", 0.6595, 0.9951, 0.9377], ["O", 0.1572, 0.3431, 0.6481], ["O", 0.3832, 0.8792, 0.8629], ["Ga", 0.7245, 0.5391, 0.8983], ["Ga", 0.8113, 0.8184, 0.677], ["O", 0.6643, 0.1646, 0.9202], ["O", 0.3268, 0.6468, 0.9632], ["O", 0.9361, 0.9748, 0.8557], ["O", 0.3125, 0.9462, 0.7873], ["Ga", 0.1697, 0.0018, 0.9355], ["O", 0.1672, 0.3302, 0.9626], ["O", 0.096, 0.7333, 0.8305], ["O", 0.5704, 0.1381, 0.7579], ["O", 0.8324, 0.6796, 0.6491], ["Ga", 0.5446, 0.0352, 0.8464], ["Ga", 0.9425, 0.0655, 0.7276], ["Ga", 0.1879, 0.7872, 0.7281], ["Ga", 0.914, 0.5632, 0.8368], ["O", 0.6262, 0.7673, 0.8624], ["O", 0.8468, 0.6842, 0.9641], ["O", 0.1489, 0.8373, 0.6495], ["O", 0.7288, 0.0932, 0.8604], ["O", 0.1608, 0.8356, 0.9633], ["O", 0.2758, 0.98, 0.7141], ["Sn", 0.898, 0.2566, 0.8367], ["Ga", 0.465, 0.132, 0.7936], ["O", 0.335, 0.6584, 0.649], ["O", 0.1267, 0.4546, 0.7523], ["O", 0.9843, 0.5046, 0.9635], ["O", 0.1544, 0.6788, 0.9092], ["O", 0.0741, 0.9902, 0.8033], ["Sn", 0.1633, 0.0032, 0.6783], ["Ga", 0.3351, 0.4948, 0.9449], ["O", 0.6564, 0.3318, 0.6461], ["O", 0.9807, 0.4318, 0.8099], ["O", 0.0578, 0.2701, 0.8613], ["O", 0.5592, 0.0086, 0.8059], ["Ga", 0.6951, 0.6624, 0.8339], ["O", 0.5053, 0.5132, 0.649], ["Ga", 0.6719, 0.3554, 0.6845], ["O", 0.3624, 0.519, 0.9049], ["Ga", 0.1613, 0.521, 0.6747], ["O", 0.7217, 0.7787, 0.8016], ["O", 0.8678, 0.1754, 0.7437], ["O", 0.0012, 0.0104, 0.9632], ["Ga", 0.1183, 0.853, 0.7965], ["O", 0.5111, 0.0029, 0.964], ["O", 0.5629, 0.3628, 0.8932], ["Ga", 0.4873, 0.0815, 0.7177], ["Ga", 0.2508, 0.4067, 0.8501], ["O", 0.5122, 0.4846, 0.8316], ["O", 0.708, 0.2081, 0.6992], ["O", 0.13, 0.1386, 0.9134], ["Ga", 0.7751, 0.9498, 0.8745], ["O", 0.2852, 0.2536, 0.8582], ["O", 0.9772, 0.8246, 0.6948], ["O", 0.5132, 0.0113, 0.647], ["O", 0.872, 0.914, 0.7543], ["Ga", 0.6134, 0.3633, 0.748], ["Ga", 0.8934, 0.9552, 0.7985], ["Ga", 0.0621, 0.4915, 0.8915], ["O", 0.0023, 0.8384, 0.9197], ["Ga", 0.5002, 0.1533, 0.9395], ["O", 0.5113, 0.9319, 0.7051], ["Ga", 0.425, 0.4407, 0.7927], ["Ga", 0.9731, 0.6538, 0.675], ["O", 0.5104, 0.8441, 0.9132], ["Ga", 0.7151, 0.0824, 0.7708], ["O", 0.1266, 0.6577, 0.6977], ["O", 0.3369, 0.1524, 0.9618], ["O", 0.8383, 0.1617, 0.6473], ["O", 0.3109, 0.68, 0.8047], ["O", 0.7025, 0.572, 0.7504]]}, "structure_after_r2scan": {"lattice_angstrom": [[9.228, 5.328, 0.0], [-9.228, 5.328, 0.0], [0.0, 0.0, 44.819]], "sites_fractional": [["Si", 0.0003, 0.5033, 0.6114], ["Si", 0.1653, 0.8346, 0.6125], ["Si", 0.9997, 0.0016, 0.6108], ["Si", 0.1664, 0.3358, 0.6113], ["Si", 0.333, 0.6661, 0.6119], ["Si", 0.3298, 0.1642, 0.6138], ["Si", 0.4988, 0.4999, 0.6126], ["Si", 0.6644, 0.832, 0.611], ["Si", 0.501, 0.0021, 0.6111], ["Si", 0.6638, 0.3334, 0.6106], ["Si", 0.8313, 0.6685, 0.6118], ["Si", 0.8332, 0.168, 0.6102], ["C", 0.1678, 0.6692, 0.598], ["C", 0.3324, 0.0002, 0.5984], ["C", 0.1662, 0.1681, 0.5979], ["C", 0.3331, 0.5004, 0.5976], ["C", 0.4991, 0.8329, 0.5978], ["C", 0.4954, 0.332, 0.5983], ["C", 0.6654, 0.6669, 0.5977], ["C", 0.8317, 0.9991, 0.5975], ["C", 0.6673, 0.168, 0.5968], ["C", 0.8329, 0.5023, 0.598], ["C", 0.999, 0.8343, 0.5977], ["C", 0.9994, 0.3356, 0.5975], ["Si", 0.1672, 0.6675, 0.5556], ["Si", 0.333, 0.0001, 0.5559], ["Si", 0.1671, 0.1671, 0.5556], ["Si", 0.3333, 0.4999, 0.5555], ["Si", 0.4996, 0.8329, 0.5554], ["Si", 0.4982, 0.3327, 0.5559], ["Si", 0.6664, 0.6666, 0.5555], ["Si", 0.8328, 0.9994, 0.5552], ["Si", 0.6668, 0.1669, 0.5551], ["Si", 0.8335, 0.5007, 0.5555], ["Si", 0.9999, 0.8335, 0.5555], ["Si", 0.9998, 0.3339, 0.5553], ["C", 0.1667, 0.5, 0.5413], ["C", 0.3333, 0.8333, 0.5413], ["C", 0.1667, 1.0, 0.5413], ["C", 0.3333, 0.3333, 0.5413], ["C", 0.5, 0.6667, 0.5413], ["C", 0.5, 0.1667, 0.5413], ["C", 0.6667, 0.5, 0.5413], ["C", 0.8333, 0.8333, 0.5413], ["C", 0.6667, 1.0, 0.5413], ["C", 0.8333, 0.3333, 0.5413], ["C", 0.0, 0.6667, 0.5413], ["C", 0.0, 0.1667, 0.5413], ["Si", 0.1667, 0.5, 0.4991], ["Si", 0.3333, 0.8333, 0.4991], ["Si", 0.1667, 1.0, 0.4991], ["Si", 0.3333, 0.3333, 0.4991], ["Si", 0.5, 0.6667, 0.4991], ["Si", 0.5, 0.1667, 0.4991], ["Si", 0.6667, 0.5, 0.4991], ["Si", 0.8333, 0.8333, 0.4991], ["Si", 0.6667, 1.0, 0.4991], ["Si", 0.8333, 0.3333, 0.4991], ["Si", 0.0, 0.6667, 0.4991], ["Si", 0.0, 0.1667, 0.4991], ["C", 0.1667, 0.6667, 0.485], ["C", 0.3333, 0.0, 0.485], ["C", 0.1667, 0.1667, 0.485], ["C", 0.3333, 0.5, 0.485], ["C", 0.5, 0.8333, 0.485], ["C", 0.5, 0.3333, 0.485], ["C", 0.6667, 0.6667, 0.485], ["C", 0.8333, 0.0, 0.485], ["C", 0.6667, 0.1667, 0.485], ["C", 0.8333, 0.5, 0.485], ["C", 0.0, 0.8333, 0.485], ["C", 0.0, 0.3333, 0.485], ["Si", 0.1667, 0.6667, 0.4429], ["Si", 0.3333, 0.0, 0.4429], ["Si", 0.1667, 0.1667, 0.4429], ["Si", 0.3333, 0.5, 0.4429], ["Si", 0.5, 0.8333, 0.4429], ["Si", 0.5, 0.3333, 0.4429], ["Si", 0.6667, 0.6667, 0.4429], ["Si", 0.8333, 0.0, 0.4429], ["Si", 0.6667, 0.1667, 0.4429], ["Si", 0.8333, 0.5, 0.4429], ["Si", 0.0, 0.8333, 0.4429], ["Si", 0.0, 0.3333, 0.4429], ["C", 1.0, 0.5, 0.429], ["C", 0.1667, 0.8333, 0.429], ["C", 0.0, 0.0, 0.429], ["C", 0.1667, 0.3333, 0.429], ["C", 0.3333, 0.6667, 0.429], ["C", 0.3333, 0.1667, 0.429], ["C", 0.5, 0.5, 0.429], ["C", 0.6667, 0.8333, 0.429], ["C", 0.5, 1.0, 0.429], ["C", 0.6667, 0.3333, 0.429], ["C", 0.8333, 0.6667, 0.429], ["C", 0.8333, 0.1667, 0.429], ["Si", 1.0, 0.5, 0.3867], ["Si", 0.1667, 0.8333, 0.3867], ["Si", 0.0, 0.0, 0.3867], ["Si", 0.1667, 0.3333, 0.3867], ["Si", 0.3333, 0.6667, 0.3867], ["Si", 0.3333, 0.1667, 0.3867], ["Si", 0.5, 0.5, 0.3867], ["Si", 0.6667, 0.8333, 0.3867], ["Si", 0.5, 1.0, 0.3867], ["Si", 0.6667, 0.3333, 0.3867], ["Si", 0.8333, 0.6667, 0.3867], ["Si", 0.8333, 0.1667, 0.3867], ["C", 0.1667, 0.6667, 0.3727], ["C", 0.3333, 0.0, 0.3727], ["C", 0.1667, 0.1667, 0.3727], ["C", 0.3333, 0.5, 0.3727], ["C", 0.5, 0.8333, 0.3727], ["C", 0.5, 0.3333, 0.3727], ["C", 0.6667, 0.6667, 0.3727], ["C", 0.8333, 0.0, 0.3727], ["C", 0.6667, 0.1667, 0.3727], ["C", 0.8333, 0.5, 0.3727], ["C", 0.0, 0.8333, 0.3727], ["C", 0.0, 0.3333, 0.3727], ["H", 0.1667, 0.6667, 0.3488], ["H", 0.3333, 0.0, 0.3488], ["H", 0.1667, 0.1667, 0.3488], ["H", 0.3333, 0.5, 0.3488], ["H", 0.5, 0.8333, 0.3488], ["H", 0.5, 0.3333, 0.3488], ["H", 0.6667, 0.6667, 0.3488], ["H", 0.8333, 0.0, 0.3488], ["H", 0.6667, 0.1667, 0.3488], ["H", 0.8333, 0.5, 0.3488], ["H", 0.0, 0.8333, 0.3488], ["H", 0.0, 0.3333, 0.3488], ["Si", 0.9988, 0.5003, 0.9999], ["Si", 0.1671, 0.8326, 0.0001], ["Si", 0.0004, 0.9999, 0.0005], ["Si", 0.1672, 0.3316, 0.0], ["Si", 0.3317, 0.6618, 0.9988], ["Si", 0.3349, 0.1639, 0.9991], ["Si", 0.4985, 0.497, 0.9992], ["Si", 0.6684, 0.8329, 0.9997], ["Si", 0.5016, 0.9968, 0.0007], ["Si", 0.6662, 0.3315, 0.9997], ["Si", 0.8343, 0.667, 0.0002], ["Si", 0.8354, 0.1657, 0.0006], ["C", 0.1669, 0.6658, 0.0134], ["C", 0.3348, 0.9987, 0.0137], ["C", 0.1685, 0.1655, 0.0133], ["C", 0.3323, 0.4971, 0.0142], ["C", 0.4998, 0.8297, 0.0133], ["C", 0.4998, 0.3309, 0.0133], ["C", 0.6662, 0.6653, 0.0132], ["C", 0.8342, 0.9995, 0.0143], ["C", 0.6684, 0.1656, 0.014], ["C", 0.8317, 0.4987, 0.0139], ["C", 0.001, 0.8342, 0.0143], ["C", 0.001, 0.3333, 0.0135], ["Si", 0.1667, 0.6665, 0.0558], ["Si", 0.3335, 0.9998, 0.056], ["Si", 0.1674, 0.1666, 0.056], ["Si", 0.333, 0.4995, 0.056], ["Si", 0.4998, 0.8323, 0.0558], ["Si", 0.4998, 0.3327, 0.0558], ["Si", 0.6663, 0.6664, 0.0558], ["Si", 0.8333, 0.9998, 0.0563], ["Si", 0.6671, 0.1666, 0.0562], ["Si", 0.8327, 0.4997, 0.056], ["Si", 0.0001, 0.8336, 0.0562], ["Si", 0.0003, 0.3336, 0.056], ["C", 0.1667, 0.5, 0.0701], ["C", 0.3333, 0.8333, 0.0701], ["C", 0.1667, 1.0, 0.0701], ["C", 0.3333, 0.3333, 0.0701], ["C", 0.5, 0.6667, 0.0701], ["C", 0.5, 0.1667, 0.0701], ["C", 0.6667, 0.5, 0.0701], ["C", 0.8333, 0.8333, 0.0701], ["C", 0.6667, 1.0, 0.0701], ["C", 0.8333, 0.3333, 0.0701], ["C", 0.0, 0.6667, 0.0701], ["C", 0.0, 0.1667, 0.0701], ["Si", 0.1667, 0.5, 0.1124], ["Si", 0.3333, 0.8333, 0.1124], ["Si", 0.1667, 1.0, 0.1124], ["Si", 0.3333, 0.3333, 0.1124], ["Si", 0.5, 0.6667, 0.1124], ["Si", 0.5, 0.1667, 0.1124], ["Si", 0.6667, 0.5, 0.1124], ["Si", 0.8333, 0.8333, 0.1124], ["Si", 0.6667, 1.0, 0.1124], ["Si", 0.8333, 0.3333, 0.1124], ["Si", 0.0, 0.6667, 0.1124], ["Si", 0.0, 0.1667, 0.1124], ["C", 0.1667, 0.6667, 0.1264], ["C", 0.3333, 0.0, 0.1264], ["C", 0.1667, 0.1667, 0.1264], ["C", 0.3333, 0.5, 0.1264], ["C", 0.5, 0.8333, 0.1264], ["C", 0.5, 0.3333, 0.1264], ["C", 0.6667, 0.6667, 0.1264], ["C", 0.8333, 0.0, 0.1264], ["C", 0.6667, 0.1667, 0.1264], ["C", 0.8333, 0.5, 0.1264], ["C", 0.0, 0.8333, 0.1264], ["C", 0.0, 0.3333, 0.1264], ["Si", 0.1667, 0.6667, 0.1685], ["Si", 0.3333, 0.0, 0.1685], ["Si", 0.1667, 0.1667, 0.1685], ["Si", 0.3333, 0.5, 0.1685], ["Si", 0.5, 0.8333, 0.1685], ["Si", 0.5, 0.3333, 0.1685], ["Si", 0.6667, 0.6667, 0.1685], ["Si", 0.8333, 0.0, 0.1685], ["Si", 0.6667, 0.1667, 0.1685], ["Si", 0.8333, 0.5, 0.1685], ["Si", 0.0, 0.8333, 0.1685], ["Si", 0.0, 0.3333, 0.1685], ["C", 1.0, 0.5, 0.1825], ["C", 0.1667, 0.8333, 0.1825], ["C", 0.0, 0.0, 0.1825], ["C", 0.1667, 0.3333, 0.1825], ["C", 0.3333, 0.6667, 0.1825], ["C", 0.3333, 0.1667, 0.1825], ["C", 0.5, 0.5, 0.1825], ["C", 0.6667, 0.8333, 0.1825], ["C", 0.5, 1.0, 0.1825], ["C", 0.6667, 0.3333, 0.1825], ["C", 0.8333, 0.6667, 0.1825], ["C", 0.8333, 0.1667, 0.1825], ["Si", 1.0, 0.5, 0.2247], ["Si", 0.1667, 0.8333, 0.2247], ["Si", 0.0, 0.0, 0.2247], ["Si", 0.1667, 0.3333, 0.2247], ["Si", 0.3333, 0.6667, 0.2247], ["Si", 0.3333, 0.1667, 0.2247], ["Si", 0.5, 0.5, 0.2247], ["Si", 0.6667, 0.8333, 0.2247], ["Si", 0.5, 1.0, 0.2247], ["Si", 0.6667, 0.3333, 0.2247], ["Si", 0.8333, 0.6667, 0.2247], ["Si", 0.8333, 0.1667, 0.2247], ["C", 0.1667, 0.6667, 0.2388], ["C", 0.3333, 0.0, 0.2388], ["C", 0.1667, 0.1667, 0.2388], ["C", 0.3333, 0.5, 0.2388], ["C", 0.5, 0.8333, 0.2388], ["C", 0.5, 0.3333, 0.2388], ["C", 0.6667, 0.6667, 0.2388], ["C", 0.8333, 0.0, 0.2388], ["C", 0.6667, 0.1667, 0.2388], ["C", 0.8333, 0.5, 0.2388], ["C", 0.0, 0.8333, 0.2388], ["C", 0.0, 0.3333, 0.2388], ["H", 0.1667, 0.6667, 0.2627], ["H", 0.3333, 0.0, 0.2627], ["H", 0.1667, 0.1667, 0.2627], ["H", 0.3333, 0.5, 0.2627], ["H", 0.5, 0.8333, 0.2627], ["H", 0.5, 0.3333, 0.2627], ["H", 0.6667, 0.6667, 0.2627], ["H", 0.8333, 0.0, 0.2627], ["H", 0.6667, 0.1667, 0.2627], ["H", 0.8333, 0.5, 0.2627], ["H", 0.0, 0.8333, 0.2627], ["H", 0.0, 0.3333, 0.2627], ["O", 0.8074, 0.6194, 0.8608], ["O", 0.0123, 0.5192, 0.6481], ["Ga", 0.3393, 0.8393, 0.906], ["O", 0.8062, 0.3881, 0.7534], ["O", 0.644, 0.7109, 0.7024], ["Ga", 0.4241, 0.8364, 0.7803], ["Ga", 0.2579, 0.7159, 0.841], ["O", 0.8705, 0.5098, 0.9159], ["O", 0.3214, 0.7416, 0.7463], ["O", 0.2547, 0.3951, 0.8106], ["Ga", 0.0095, 0.1808, 0.9368], ["O", 0.1063, 0.1308, 0.7019], ["O", 0.8205, 0.9894, 0.9154], ["O", 0.4849, 0.4888, 0.9633], ["Ga", 0.4851, 0.6353, 0.673], ["Ga", 0.534, 0.6827, 0.8996], ["Ga", 0.881, 0.3327, 0.7201], ["Ga", 0.3097, 0.5647, 0.737], ["O", 0.8427, 0.1662, 0.9629], ["O", 0.3131, 0.1487, 0.6504], ["O", 0.0562, 0.7326, 0.7605], ["O", 0.6868, 0.85, 0.9628], ["O", 0.815, 0.5649, 0.8048], ["O", 0.692, 0.675, 0.9149], ["O", 0.0203, 0.3427, 0.6945], ["O", 0.4753, 0.2993, 0.7791], ["Ga", 0.1005, 0.1143, 0.8727], ["O", 0.3274, 0.5385, 0.6982], ["Ga", 0.8257, 0.3332, 0.9377], ["O", 0.8387, 0.4923, 0.6985], ["O", 0.8568, 0.1063, 0.8023], ["O", 0.5106, 0.1799, 0.835], ["Ga", 0.0119, 0.1882, 0.6708], ["O", 0.8318, 0.9971, 0.692], ["Ga", 0.1616, 0.4843, 0.7921], ["O", 0.0003, 0.0079, 0.6483], ["Sn", 0.6638, 0.0174, 0.6741], ["O", 0.6615, 0.3182, 0.9627], ["O", 0.6603, 0.8286, 0.6494], ["Sn", 0.6669, 0.7327, 0.7497], ["O", 0.4581, 0.5663, 0.7622], ["Ga", 0.874, 0.5765, 0.7663], ["O", 0.5185, 0.274, 0.7127], ["Ga", 0.4847, 0.314, 0.8571], ["Ga", 0.837, 0.8267, 0.9388], ["Ga", 0.0117, 0.6753, 0.9394], ["O", 0.3398, 0.0086, 0.9156], ["O", 0.2074, 0.5486, 0.8621], ["O", 0.9853, 0.3286, 0.9171], ["O", 0.6027, 0.8749, 0.7624], ["O", 0.9011, 0.4144, 0.8627], ["Ga", 0.6606, 0.9911, 0.9381], ["O", 0.1575, 0.3402, 0.648], ["O", 0.3845, 0.8743, 0.8631], ["Ga", 0.7306, 0.5373, 0.898], ["Ga", 0.8133, 0.8139, 0.6764], ["O", 0.6641, 0.1593, 0.9201], ["O", 0.3261, 0.6445, 0.9627], ["O", 0.9378, 0.9717, 0.855], ["O", 0.3149, 0.9409, 0.7864], ["Ga", 0.1714, 0.9986, 0.936], ["O", 0.1673, 0.3274, 0.9623], ["O", 0.0983, 0.7294, 0.83], ["O", 0.5722, 0.13, 0.7576], ["O", 0.8322, 0.676, 0.649], ["Ga", 0.5462, 0.0293, 0.8465], ["Ga", 0.9445, 0.0606, 0.7272], ["Ga", 0.1919, 0.7817, 0.7275], ["Ga", 0.9168, 0.5589, 0.8363], ["O", 0.6275, 0.7614, 0.8626], ["O", 0.8478, 0.6804, 0.9639], ["O", 0.1489, 0.8326, 0.6493], ["O", 0.7307, 0.0862, 0.8598], ["O", 0.1617, 0.834, 0.9634], ["O", 0.279, 0.9734, 0.7132], ["Sn", 0.9002, 0.2506, 0.8367], ["Ga", 0.4678, 0.1256, 0.7933], ["O", 0.3348, 0.6549, 0.649], ["O", 0.1378, 0.4414, 0.7535], ["O", 0.9845, 0.5014, 0.9635], ["O", 0.1553, 0.6768, 0.9094], ["O", 0.0786, 0.9866, 0.8021], ["Sn", 0.1645, 0.9982, 0.6775], ["Ga", 0.334, 0.4919, 0.9449], ["O", 0.6538, 0.3263, 0.6458], ["O", 0.9872, 0.4249, 0.8098], ["O", 0.0586, 0.2625, 0.8614], ["O", 0.5603, 0.0018, 0.806], ["Ga", 0.6975, 0.6596, 0.8349], ["O", 0.5059, 0.5102, 0.6488], ["Ga", 0.6684, 0.35, 0.684], ["O", 0.364, 0.5135, 0.9044], ["Ga", 0.1626, 0.5154, 0.6741], ["O", 0.7299, 0.7729, 0.8021], ["O", 0.8658, 0.1679, 0.7427], ["O", 0.0009, 0.0079, 0.963], ["Ga", 0.1214, 0.848, 0.7957], ["O", 0.5112, 0.9994, 0.9639], ["O", 0.5691, 0.3618, 0.8927], ["Ga", 0.49, 0.075, 0.7173], ["Ga", 0.2523, 0.4039, 0.8528], ["O", 0.5206, 0.4791, 0.8318], ["O", 0.7049, 0.2006, 0.6981], ["O", 0.1308, 0.134, 0.9134], ["Ga", 0.7772, 0.944, 0.8747], ["O", 0.2884, 0.2496, 0.8589], ["O", 0.9788, 0.8196, 0.6945], ["O", 0.5121, 0.006, 0.647], ["O", 0.8734, 0.9103, 0.7542], ["Ga", 0.6138, 0.3588, 0.7477], ["Ga", 0.8973, 0.9515, 0.7989], ["Ga", 0.053, 0.4889, 0.8923], ["O", 0.0038, 0.8349, 0.9197], ["Ga", 0.5008, 0.1485, 0.9401], ["O", 0.515, 0.9251, 0.7051], ["Ga", 0.4307, 0.4364, 0.7936], ["Ga", 0.974, 0.6483, 0.6744], ["O", 0.5116, 0.8385, 0.9133], ["Ga", 0.7166, 0.0744, 0.7703], ["O", 0.1261, 0.6503, 0.6976], ["O", 0.3365, 0.1493, 0.9617], ["O", 0.8389, 0.1586, 0.6473], ["O", 0.3139, 0.6759, 0.8053], ["O", 0.7081, 0.5678, 0.7497]]}, "definitions": "The barrier for holes is the channel's valence edge less the insulator's, and that for electrons is the insulator's conduction edge less the channel's. By our own rule, the glass's valence edge passes over one filled level for every 20 anions, which in oxides usually puts it 0.2 to 0.7 eV under the highest, and with nitrogen can put it further. Its conduction edge passes over up to as many empty levels that are spread over fewer than ten atoms.", "run_times": ["r²SCAN and HSE06 on the channel's crystal (8 atoms): 8 s on 16 vCPUs (Intel Xeon).", "melt, quench and vibrations of the glass with PET-MAD, 6 runs (125 atoms): 1,411 to 2,891 s each on 4 vCPUs (AMD EPYC, Intel Xeon).", "r²SCAN relaxation of the glass in the DFT code, 6 runs (125 atoms): 175 to 700 s each on 16 vCPUs (Intel Xeon).", "levels of the glass in the DFT code, once with HSE06 and twice with dielectric-dependent PBE0, 6 runs (125 atoms): 685 to 1,066 s each on 16 vCPUs (Intel Xeon).", "melt and quench of the insulator on the channel with PET-MAD, 10 runs (292 atoms): 824 to 1,701 s each on 16 vCPUs (AMD EPYC, Intel Xeon).", "r²SCAN relaxation of the stack in the DFT code, 10 runs (388 atoms): 223 to 685 s each on 16 vCPUs (Intel Xeon)."]}